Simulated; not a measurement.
{"formula": "Tl3LaSb2Te6", "space_group": "C2/m", "property": "Mössbauer parameters", "of": {"nucleus": "121Sb"}, "method": {"name": "r²SCAN+rVV10", "program": "our DFT code", "known_error": "In our tests its isomer shifts missed 16 measured ones by 0.5 mm/s on average, and its quadrupole couplings missed 83 measured ones of various elements, three of them Sb's, by 10% in the median."}, "notes": ["The parameters are for atoms at rest. Velocities are for the γ ray of 37.13 keV. The coupling is eQVzz, for the ground level's tabulated quadrupole moment Q of −543 mb (Stone, IAEA, INDC(NDS)-0833, 2021).", "The isomer shift is against InSb, from the density at the nucleus by a straight line that is fitted to the measured shifts of 16 sites. In our tests that line put InSb itself at +0.47 mm/s, and not at zero. How well it ranks similar crystals hasn't been tested.", "Spin–orbit coupling is left out, which can move the gradients at and beside Tl, Sb and Te. In our tests it moved some heavy elements' by next to nothing, and Bi's in Bi₂Se₃ by over half.", "The remaining notes are on the crystal's structure and ground state.", "Without spin–orbit coupling, a narrow gap in r²SCAN+rVV10 of a compound of Sb, Te, Hg or Tl can be too wide as well as too narrow.", "With spin–orbit coupling a gap in r²SCAN+rVV10 is usually too narrow, so it needn't be nearer the real one than the gap without."], "structure": {"cell": {"a": 7.837, "b": 13.518, "c": 8.293, "beta": 108.22}, "sites": [["Tl", "2a", 0, 0, 0], ["Tl", "4g", 0, 0.3392, 0], ["La", "2d", 0, 0.5, 0.5], ["Sb", "4h", 0, 0.1668, 0.5], ["Te", "4i", 0.2254, 0, 0.7165], ["Te", "8j", 0.248, 0.3271, 0.7232]], "relaxed_in": "r²SCAN+rVV10", "starting_structure": "a calculated one from the Alexandria database"}, "values": {"sites": {"Sb": {"isomer_shift_mm_per_s": -6.77, "quadrupole_coupling_mm_per_s": 1.32, "Vzz_1e21_V_per_m2": -3.01, "asymmetry": 0.28, "Vzz_axis": "at 54° to its shortest bond (to Te)"}}}, "ground_state": {"method": "r²SCAN+rVV10", "program": "our DFT code", "energy_above_hull_meV_per_atom": 19, "magnetic_order": "none"}, "repeats": [{"of": "a Mössbauer calculation", "report": ["Mössbauer parameters of ¹²¹Sb, by VASP in r²SCAN+rVV10, for the crystal at rest and without moments. Every atom is held where it was in our DFT code's calculation of the quadrupole splitting.", "Sb: quadrupole coupling eQVzz +1.30 mm/s, from Vzz = −2.98 at 54° to its shortest bond (to Te) and η = 0.30.", "Vzz is in 10²¹ V/m², and the coupling is for Q = −543 mb.", "Spin–orbit coupling is left out, which can move the gradients at and beside Tl, Sb and Te.", "By ABINIT in r²SCAN, with every atom held where it was in our DFT code's calculation, the isomer shift of ¹²¹Sb is −6.76 mm/s at Sb. ABINIT freezes the core electrons, so it has a straight-line calibration of its own, which misses 16 measured sites by 0.62 mm/s on average.", "ABINIT's shift is for our DFT code's structure, and comes from a line of its own, fitted to nearly the same measured crystals. It leaves out the dispersion correction. The number of sites follows from the structure, which the repeat holds, so it isn't checked."]}], "notes_on_the_results": {"notes": ["By Löwdin's projections, Sb's valence shell holds 1.94 s and 2.64 p electrons, of which the p orbital along the axis of Vzz holds 0.89 electrons, and the two across it 0.87 each on average. These counts move charge from anions to cations, so they compare only between sites with like neighbours, and to about 0.03 electron. In our tests an imbalance of under 0.2 electron followed the gradient poorly. In a few test crystals an s electron was worth about −19 mm/s of shift, and a p electron +1."]}, "run_times": {"this_property": ["Our DFT code, r²SCAN+rVV10 single point with electric field gradients (12 atoms, 100 k-points): 13 s on 16 vCPUs (Intel Xeon).", "Our DFT code, r²SCAN+rVV10 single point (12 atoms, 100 k-points): 24 s on 16 vCPUs (Intel Xeon).", "Together these used 9.9 vCPU-minutes."]}}